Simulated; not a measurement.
{"formula": "Bi2MgO5", "space_group": "Pbca", "property": "point defect", "of": {"defect": "Cl on O's site", "site": ["O", "8c", 0.1871, 0.5512, 0.4811]}, "method": {"name": "HSE06 supercell at one k-point, with the atoms held where r²SCAN left them after a search in PBEsol, and corrected for its size", "program": "VASP 6.6.1, with our DFT code for the band gap and the permittivities, and pydefect 0.10.1 for the correction"}, "notes": ["Only the nearest neighbours are listed, so longer bonds may be left out."], "caution": "Some of these results are doubtful; see the notes after them.", "structure": {"cell": {"a": 5.506, "b": 16.031, "c": 10.122}, "sites": [["Bi", "8c", 0.1134, 0.2478, 0.137], ["Bi", "8c", 0.1042, 0.0648, 0.8834], ["Mg", "8c", -0.053, 0.5987, 0.1438], ["O", "8c", 0.0262, 0.6797, 0.6889], ["O", "8c", 0.1049, 0.5119, 0.7694], ["O", "8c", 0.1806, 0.6353, 0.0058], ["O", "8c", 0.1871, 0.5512, 0.4811], ["O", "8c", 0.3197, 0.1699, 0.2714]], "relaxed_in": "r²SCAN", "starting_structure": "a calculated one from the Materials Project"}, "values": {"host_band_gap_eV": 1.66, "stable_charges": null, "transition_levels": [{"charges": "+1/-1", "above_valence_band_eV": null, "below_conduction_band_eV": null}]}, "ground_state": {"method": "r²SCAN", "program": "our DFT code", "energy_above_hull_meV_per_atom": 34, "magnetic_order": "none"}, "notes_on_the_results": {"notes": ["Charges from +1 to −1 were calculated, in a supercell of 128 atoms whose images lie 11.0 Å apart. There, at one mean-value k-point, away from Γ, VASP relaxed 13 defect structures with PBEsol, and then, with r²SCAN, the best at each charge that the defect held. A relaxation stops, often at its first step in the second functional, once it is predicted to gain under 4 meV more in the first or 8 meV in the second, and that gain is counted. One that runs out of steps may have up to 50 meV left. The size correction (after Kumagai and Oba) uses a static permittivity of 16 to 22 by axis. Of three sites it is on the one that is lowest at a charge of +1, by 0.02 and 0.41 eV in PBEsol. Its other charges were started only there, and on another site its levels may differ. Of the five sites that O has, only three were calculated.", "VASP then ran HSE06 on two of the defect's structures and on the perfect cell, with the atoms held. Those are the states that were stable in r²SCAN or might become so, and the hybrid hasn't tested any other charge. The valence-band top is the perfect cell's highest level, moved by r²SCAN's step from its k-point to the true top, and the gap of 1.7 eV is HSE06's by our DFT code. These values leave out spin–orbit coupling, which hardly changes the ground state's gap.", "As the Fermi level rises through the gap, the defect's charge seems to go from +1 to −1. (+1/−1) isn't settled: at a charge of 0, the search for a trapped electron found only one that has at most a quarter of its orbital on any one atom, and whose depth this method can't give. Whatever that state's energy, the charges +1 and −1 cross 1.46 eV above the valence-band top and 0.20 eV below the conduction-band bottom, so the donor level is at least that deep. The charge of −1 may not be stable at all, since the state at a charge of 0 may lie lower.", "Counting from the valence-band top, the study from r²SCAN's energies, in the same gap, has (+1/−1) unsettled at 1.53 eV. Not all of that study's levels are settled.", "At a charge of +1, it has 1 Mg at 2.42 Å, 2 Bi at 2.68 to 2.72 Å and 3 O at 2.84 to 2.89 Å, where O had 1 Mg at 2.06 Å, 2 Bi at 2.12 to 2.16 Å and 3 O at 2.63 to 3.07 Å, and lies 0.5 Å off the site. At a charge of −1, it has 1 Mg at 2.41 Å, 2 Bi at 2.67 to 2.91 Å and 2 O at 2.80 Å, where O had 1 Mg at 2.06 Å and 2 Bi at 2.12 to 2.16 Å, and lies 0.7 Å off the site.", "The remaining notes are on the crystal's structure and ground state.", "The crystal's relaxation moved far from the starting structure.", "At its size, the gap in r²SCAN is typically 20 to 40% too narrow, by our tests, and can be under half the real one."], "on_the_method": {"known_error": "Twenty donors' levels were 0.13 eV from measured ones on average, but the eight deeper than 0.1 eV were 0.3 off and the worst 1.2."}}, "run_times": {"this_property": ["Our DFT code, r²SCAN single point (64 atoms, 12 k-points): 30 s on 4 vCPUs (Intel Xeon Platinum 8488C).", "Our DFT code, HSE06 single point with band energies (64 atoms, 8 k-points, bands at 1 k-point): 5.0 min on 32 vCPUs (AMD EPYC).", "Our DFT code, r²SCAN single point with band energies (64 atoms, 30 k-points, bands at 4 k-points): 49 s on 4 vCPUs (Intel Xeon 6975P-C).", "Our DFT code, r²SCAN DFPT Γ-point phonons, permittivity and Born charges with their ground state (64 atoms, 30 k-points, further k-points of its own for the field's response): 24 min on 16 vCPUs (AMD EPYC).", "pydefect, finite-size charge corrections, 24 runs: 2 to 5 s each on 4 vCPUs, summing to 66 s.", "Its runs, timed or not, include those on the perfect crystal, and the semilocal search for the defect's structures."]}}